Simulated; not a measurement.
{"formula": "AgAsSeO6", "space_group": "P312", "property": "spin–orbit splittings at the band edges", "method": {"name": "r²SCAN with spin–orbit coupling", "program": "dft", "known_error": "In our tests on 11 semiconductors with no atom heavier than tellurium, r²SCAN's split-off energies were typically 5% under the measured ones (in Carrier and Wei, arXiv:cond-mat/0403409), while its gaps are usually too narrow, and its spin splittings have had only one test against measurement (Sakano et al., arXiv:1205.3005)."}, "notes": ["The bands, and so the gap, were made self-consistent with spin–orbit coupling, with no atom moved.", "The remaining notes are on the crystal's structure and ground state.", "r²SCAN puts Cu's and Ag's filled d levels too high, so such a compound's gap is typically 0.8 to 1.5 eV too narrow, and can close."], "caution": "Some of these results are doubtful; see the notes after them.", "values": {"r²SCAN_gap_without_the_coupling_eV": 0.76, "r²SCAN_gap_with_the_coupling_eV": 0.7, "valence_top_at": "A", "conduction_bottom_at": "Γ", "valence_spin_splitting_meV": 0, "valence_spin_splitting_coefficient_α_eV_Å": 0.05, "conduction_spin_splitting_meV": 0, "conduction_spin_splitting_coefficient_α_eV_Å": "under 0.05"}, "structure": {"cell": {"a": 4.823, "c": 5.36}, "sites": [["Ag", "1a", 0, 0, 0], ["As", "1d", "1/3", "2/3", 0.5], ["Se", "1f", "2/3", "1/3", 0.5], ["O", "6l", 0.38, 0.0044, 0.3081]], "relaxed_in": "r²SCAN", "starting_structure": "a calculated one from the Alexandria database"}, "ground_state": {"method": "r²SCAN", "program": "dft", "energy_above_hull_meV_per_atom": 42, "magnetic_order": "none"}, "notes_on_the_results": {"notes": ["r²SCAN's gap with the coupling, 0.70 eV, is well under HSE06's with spin–orbit coupling, 1.97, which can make the spin splittings many times too large.", "Without the coupling, neither edge is a threefold level that lies clear of the other bands, so no split-off energy is given.", "Spins at the valence edge: the band's two branches lie within 1 meV of each other. Near A they part by 2αk, with a linear coefficient α of 0.05 eV Å along [0 0 1] and next to nothing across it. The spins keep mostly to one axis, along [0 0 1]. Their component along it makes up 100% of their squared length, with each direction of k weighted by its splitting squared. Rashba's pattern makes up 0% of the spins' squared length, with the same weights.", "Spins at the conduction edge: the band's two branches lie within 1 meV of each other. Near Γ they have no splitting that is linear in k, or one with a coefficient under 0.05 eV Å."]}, "run_times": {"this_property": ["r²SCAN+SOC single point with band energies (9 atoms, 150 k-points, with a search for the band edges over many further k-points): 23 s on 16 vCPUs (AMD EPYC)."]}}